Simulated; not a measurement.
{"formula": "Pt6ZnAl", "space_group": "P4/mmm", "property": "optical response and colour of a metal", "method": {"name": "r²SCAN", "program": "dft", "known_error": "In our tests on 21 metals, its reflectance near 633 nm missed the measured one by 4 percentage points in the median, but by 19 to 28 in copper, TiN and AuAl₂, and in an earlier test by 38 in VN."}, "notes": ["The spectrum is that of independent particles, without local fields or spin–orbit coupling. The free electrons' damping isn't calculated, but taken as 0.1 eV. The transitions between bands are smeared by 0.1 eV, and their lifetimes, which would smooth peaks and dips, are left out.", "A reflectance is a flat surface's at normal incidence, and the colour is that of its mirror reflection in daylight. They and ε are means over polarisations. The film is free-standing and has that mean ε, and the sunlight is AM1.5G. The sphere is far smaller than the wavelength, and a value for a range is a mean over photon energy.", "The lowest plasmon is taken as the first energy at which ε₁ rises through zero with an ε₂ under 2, or under 5 if that zero is sharp."], "values": {"unscreened_plasma_energy_of_free_electrons_eV": 5.87, "least_unscreened_plasma_energy_over_polarisations_eV": 5.72, "polarisation_of_plasmon_and_onset": "none, as they are those of the mean ε", "lowest_plasmon_eV": null, "interband_onset_eV": null, "reflectance_percent": {"450 nm": 65, "550 nm": 63, "633 nm": 57, "650 nm": 56}, "permittivity_at_633_nm": {"ε1": 5.6, "ε2": 28}, "interband_ε2": {"0.5 eV": 22, "0.75 eV": 27, "1 eV": 30, "1.25 eV": 27, "1.5 eV": 24, "2 eV": 29, "3 eV": 13, "5 eV": 5.7}, "colour_CIELAB": {"L*": 83, "a*": -5, "b*": -2, "C*": 6}, "sunlight_absorbed_by_an_opaque_piece_percent": 37, "daylight_through_a_10_nm_film_percent": 12, "width_of_hyperbolic_range_eV": 0.0, "absorption_of_a_small_sphere_in_water_um2_per_um3": {"400 to 700 nm": 11, "700 to 1350 nm": 4.9}, "mean_interband_ε2_from_800_to_2500_nm": 26}, "structure": {"cell": {"a": 3.895, "c": 7.773}, "sites": [["Pt", "1a", 0, 0, 0], ["Pt", "1b", 0, 0, 0.5], ["Pt", "4i", 0, 0.5, 0.2528], ["Zn", "1c", 0.5, 0.5, 0], ["Al", "1d", 0.5, 0.5, 0.5]], "relaxed_in": "r²SCAN", "starting_structure": "a calculated one from the Alexandria database"}, "ground_state": {"method": "r²SCAN", "program": "dft", "energy_above_hull_meV_per_atom": 7, "magnetic_order": "none"}, "notes_on_the_results": {"notes": ["The free electrons' plasma energy is 5.87 eV (5.9 across c and 5.7 along c). The mean ε₁ first rises through zero at 1.42 eV, but with an ε₂ of 25 that is too damped to count as a plasmon. The mean ε has no plasmon up to 24 eV.", "Up to 8 eV, the mean ε₂ of the transitions between bands has local peaks of 30 at 1.0 eV and 36 at 2.3 eV. It is already over 1 at 0.3 eV, the lowest energy that is looked at, so no onset is given.", "At 633 nm, depending on the polarisation, it reflects 57% across c and 55% along c, a contrast of 2 points.", "The absorption of a small sphere of it in water has no strong, clear peak between 0.5 and 5 eV, but rises to 81 μm² per μm³ by 5 eV. The sphere's plasmon needs ε₁ near −3.5 and a small ε₂.", "From 6.38 eV to 6.45 eV, ε₁ is negative for one polarisation and positive for another. But to count as hyperbolic it has to be larger in size than ε₂ in both, and no such range is 0.05 eV wide. Within that stretch it comes nearest at 6.41 eV, where ε is −0.10 + 5.0i across c and 0.11 + 4.9i along c."]}, "run_times": {"this_property": ["r²SCAN single point with independent-particle optics (8 atoms, 486 k-points, 130 bands, k·p interpolation between the k-points): 95 s on 4 vCPUs (AMD EPYC)."]}}